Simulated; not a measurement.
{"material": "amorphous SiO₂/largely crystalline HfO₂ with an oxide layer of 50% La and 50% Th", "family": "dipole layers between amorphous silica and largely crystalline hafnia", "design": {"dopant": "Th", "codopant": "La", "share": 50}, "added_cations_1e14_per_cm2": {"La": 3.63, "Th": 3.63}, "method": "Learned potentials made this structure. NEP89 quenched the two films, and PET-MAD relaxed them, and then, with every mass set to 25 u, melted the middle of the stack at 5000 K, held it at 3200 K for 4.5 ps, cooled it to 1400 K in 9 ps and then to 100 K, and relaxed it. r²SCAN at 500 eV (PAW, Γ point, dipole correction) then relaxed it for up to 12 steps, towards 0.12 eV/Å. Atoms tagged 0 stayed where the potentials put them, and those tagged 2 moved as one body. The undoped stacks' and crystalline oxides' values were calculated beforehand in the DFT code, with the same PAW files. A threshold shift is the vacuum step of a blank, which is the same stack with a layer of HfO₂, less this stack's.", "check_against_measurements": "This method missed its check: for six elements, differences between mean shifts were 0.32 V off, where 0.25 was allowed and predicting no change gives 0.44. That supports a large change's direction, and not its size. The other quantities are unchecked. No measured shift was compared for Th.", "limits": "There is no silicon channel, gate metal or fixed charge, and the layer was put at the interface by hand. The potentials have no explicit long-range electrostatics. PET-MAD's energies favour large dipoles more than r²SCAN's do, so it probably exaggerates differences between layers. The slab's free faces can set its gap. The melt's height is fixed by an assumed volume for each oxide, which the added thickness mostly repeats.", "note": "This is one small glass. Its step scatters from glass to glass by 0.6 to 1.2 V, depending on the layer, so only the mean of many is a prediction. A state's shares are as the DFT code divides it among the atoms, and another division would give other shares.", "zero_of_the_shifts": "The blank only adds HfO₂ to HfO₂, which should shift nothing, yet its vacuum step lies 0.26 ± 0.05 V from that of the stack with no layer, for an unknown cause. So the zero of these shifts is unsure by about that much, and those from the blank were mostly more negative than the measured ones.", "threshold_shift_of_all_cells_V": {"mean": -0.472, "standard_error": 0.069, "cells": 128, "mean_from_the_stack_with_no_layer": -0.207}, "r2SCAN": {"vacuum_step_hafnia_less_silica_eV": -0.631, "slab_gap_eV": 3.923, "highest_filled_state_shares": {"O": 0.95, "Si": 0.0, "Hf": 0.04, "Th": 0.0, "La": 0.0}, "lowest_empty_state_shares": {"O": 0.2, "Si": 0.01, "Hf": 0.03, "Th": 0.02, "La": 0.75}, "threshold_shift_V": -1.16, "largest_force_left_eV_per_angstrom": 0.239, "dopants": {"La": {"effective_coordination_number": 5.07, "oxygen_bond_angstrom": 2.419, "share_of_its_oxygens_on_Si": 0.35, "share_of_its_oxygens_on_Hf": 0.75}, "Th": {"effective_coordination_number": 5.77, "oxygen_bond_angstrom": 2.364, "share_of_its_oxygens_on_Si": 0.24, "share_of_its_oxygens_on_Hf": 0.8}}, "Si_O_Si_bridges": 43, "oxygens_on_one_Si": 10, "O_O_bonds": 0}, "structure_from_the_learned_potentials": {"cell_angstrom": [10.5, 10.5, 30.0], "elements": "O O Si O Si O Si O O O O Si O Si O O Si O O O O O O Si O O O O Si O O O Si Si Si O O Si O O Si O Si O O Si Si O O Si O Si Si O Si Si O O O O O O O O O O O Si O O Si Si Hf O O Hf O Hf Hf O O O O O O Hf O Hf O O O O O Hf Hf O Hf Hf O O Hf Hf O O Hf Hf Hf O O Hf O Hf O O O O O O Hf Hf O O O Hf O Hf O O O O O O O O O O O O Hf O O O Hf Hf O O O O Th La O Th La Th O Th O O O La O O O O O La", "tags": "1110001100010010101011111100111101111010010011000101000010111001101101012222221122122222112122221221112112112121112222121212112111211111211211211111111111111111111111", "positions_angstrom": [[6.899, 2.928, 10.649], [3.222, 4.842, 10.462], [0.486, 6.108, 11.074], [10.055, 2.446, 9.158], [4.059, 4.326, 6.208], [10.076, 6.903, 8.0], [4.375, 5.808, 11.051], [8.965, 0.259, 13.045], [9.13, 8.247, 6.121], [6.52, 6.773, 7.963], [8.006, 0.011, 6.053], [4.327, 8.701, 10.715], [5.602, 4.932, 6.142], [1.937, 6.441, 5.9], [1.056, 7.199, 9.977], [5.473, 0.71, 6.79], [5.523, 6.14, 13.906], [7.048, 4.171, 8.195], [7.663, 8.017, 12.683], [9.766, 10.467, 7.906], [9.121, 0.439, 10.415], [5.803, 8.292, 10.233], [3.626, 9.481, 9.461], [3.68, 0.598, 9.51], [4.796, 3.2, 9.281], [9.383, 6.234, 11.612], [3.003, 5.303, 5.362], [2.064, 6.485, 7.525], [9.755, 10.285, 11.734], [5.558, 7.722, 14.287], [1.963, 3.128, 9.175], [4.584, 5.662, 12.649], [3.913, 1.186, 6.634], [8.571, 7.645, 11.446], [6.214, 3.947, 9.583], [5.159, 0.908, 10.141], [1.268, 6.172, 12.479], [9.46, 9.825, 6.416], [5.777, 5.374, 10.298], [7.665, 1.368, 8.248], [1.809, 9.397, 6.157], [8.133, 7.7, 9.891], [6.841, 5.403, 7.139], [6.835, 9.361, 8.166], [6.537, 0.91, 12.354], [0.659, 3.156, 10.098], [6.793, 7.977, 9.022], [0.389, 10.054, 5.632], [3.007, 0.001, 5.925], [5.753, 1.899, 11.32], [3.948, 2.685, 5.916], [3.344, 3.913, 9.141], [1.074, 7.456, 8.36], [0.328, 6.162, 5.595], [9.141, 1.09, 8.922], [9.542, 6.713, 6.473], [0.816, 10.471, 12.12], [3.537, 4.511, 7.689], [2.691, 1.252, 13.328], [4.712, 2.751, 12.17], [0.279, 4.677, 10.361], [3.166, 1.264, 8.08], [1.465, 8.93, 7.72], [0.875, 2.531, 11.626], [3.683, 7.228, 10.818], [2.218, 7.992, 5.395], [4.852, 5.209, 15.064], [7.569, 0.868, 13.603], [8.254, 5.712, 6.36], [2.618, 1.066, 10.603], [6.946, 0.243, 7.296], [1.842, 1.214, 11.984], [9.816, 8.838, 24.201], [2.812, 2.34, 22.632], [8.061, 4.744, 24.627], [8.064, 0.93, 23.112], [9.81, 2.342, 22.629], [4.563, 0.93, 23.115], [9.682, 9.204, 17.576], [4.273, 3.623, 20.216], [2.812, 7.588, 22.616], [1.064, 9.982, 24.633], [10.056, 4.162, 15.846], [8.067, 9.986, 24.633], [9.814, 5.061, 22.813], [6.314, 8.839, 24.205], [6.312, 10.315, 22.823], [1.065, 6.176, 23.095], [1.011, 9.403, 16.957], [4.48, 6.469, 20.946], [4.56, 9.986, 24.638], [4.031, 6.797, 17.418], [9.819, 7.588, 22.613], [2.814, 3.594, 24.214], [6.313, 3.597, 24.209], [8.062, 2.3, 24.584], [2.757, 8.453, 16.881], [9.812, 3.594, 24.211], [9.815, 10.315, 22.817], [2.876, 8.718, 14.764], [5.587, 5.613, 16.943], [6.314, 0.452, 20.008], [4.565, 2.298, 24.589], [9.83, 1.561, 16.622], [5.939, 3.52, 19.068], [1.064, 0.929, 23.111], [9.608, 0.966, 19.999], [1.126, 6.476, 20.853], [1.064, 7.54, 24.571], [2.752, 2.26, 20.482], [1.064, 4.738, 24.629], [3.817, 1.786, 17.063], [4.525, 0.914, 20.88], [4.768, 1.854, 15.246], [6.314, 5.062, 22.807], [8.066, 7.546, 24.566], [6.309, 2.341, 22.628], [2.816, 5.058, 22.815], [7.698, 7.807, 14.765], [8.064, 6.179, 23.093], [7.069, 6.756, 16.332], [4.565, 4.743, 24.629], [8.044, 6.192, 20.954], [2.813, 8.837, 24.203], [10.338, 9.599, 19.576], [10.414, 6.038, 16.616], [1.059, 2.295, 24.586], [3.813, 10.225, 16.678], [8.877, 9.052, 15.762], [1.503, 6.911, 15.946], [6.316, 7.591, 22.614], [1.7, 3.932, 20.44], [1.11, 0.897, 20.96], [6.271, 8.959, 19.788], [6.078, 5.612, 19.01], [8.046, 0.442, 21.087], [4.567, 7.545, 24.566], [10.08, 2.675, 19.069], [6.333, 7.109, 20.455], [2.814, 10.313, 22.82], [2.464, 8.078, 19.001], [5.558, 1.469, 18.248], [4.564, 6.177, 23.094], [0.68, 2.88, 17.244], [6.861, 10.388, 14.704], [9.631, 7.242, 17.979], [7.899, 2.3, 14.304], [4.206, 9.471, 12.105], [3.048, 5.527, 19.401], [8.985, 4.504, 13.764], [9.499, 6.618, 14.712], [7.684, 1.737, 16.698], [0.936, 7.998, 13.894], [1.496, 8.712, 20.745], [2.268, 2.703, 15.997], [4.47, 10.15, 14.22], [7.384, 2.4, 19.743], [8.346, 0.21, 18.396], [7.072, 5.652, 13.755], [3.538, 3.415, 14.019], [4.358, 3.911, 17.627], [2.312, 1.914, 18.493], [6.946, 3.769, 17.195], [0.89, 4.888, 18.036], [9.836, 8.681, 11.617], [9.97, 4.812, 20.188]]}, "structure_after_r2SCAN": {"cell_angstrom": [10.5, 10.5, 30.0], "elements": "O O Si O Si O Si O O O O Si O Si O O Si O O O O O O Si O O O O Si O O O Si Si Si O O Si O O Si O Si O O Si Si O O Si O Si Si O Si Si O O O O O O O O O O O Si O O Si Si Hf O O Hf O Hf Hf O O O O O O Hf O Hf O O O O O Hf Hf O Hf Hf O O Hf Hf O O Hf Hf Hf O O Hf O Hf O O O O O O Hf Hf O O O Hf O Hf O O O O O O O O O O O O Hf O O O Hf Hf O O O O Th La O Th La Th O Th O O O La O O O O O La", "tags": "1110001100010010101011111100111101111010010011000101000010111001101101012222221122122222112122221221112112112121112222121212112111211111211211211111111111111111111111", "positions_angstrom": [[6.841, 2.809, 10.633], [3.205, 4.709, 10.419], [0.473, 6.116, 11.056], [10.055, 2.446, 9.158], [4.059, 4.326, 6.208], [10.076, 6.903, 8.0], [4.335, 5.744, 10.901], [8.667, 0.278, 12.968], [9.13, 8.247, 6.121], [6.52, 6.773, 7.963], [8.006, 0.011, 6.053], [4.276, 8.587, 10.548], [5.602, 4.932, 6.142], [1.937, 6.441, 5.9], [1.022, 7.241, 9.976], [5.473, 0.71, 6.79], [5.281, 6.177, 13.788], [7.048, 4.171, 8.195], [7.545, 7.885, 12.562], [9.766, 10.467, 7.906], [9.074, 0.435, 10.401], [5.835, 8.286, 10.26], [3.709, 9.41, 9.254], [3.538, 0.492, 9.477], [4.819, 3.12, 9.165], [9.344, 6.197, 11.522], [3.003, 5.303, 5.362], [2.064, 6.485, 7.525], [9.585, 10.291, 11.771], [5.397, 7.754, 14.126], [1.967, 3.044, 9.117], [4.398, 5.784, 12.499], [3.913, 1.186, 6.634], [8.537, 7.603, 11.375], [6.208, 3.866, 9.554], [4.899, 0.917, 10.258], [1.211, 6.202, 12.464], [9.46, 9.825, 6.416], [5.783, 5.279, 10.28], [7.665, 1.368, 8.248], [1.809, 9.397, 6.157], [8.171, 7.714, 9.812], [6.841, 5.403, 7.139], [6.835, 9.361, 8.166], [6.205, 0.901, 12.46], [0.682, 3.172, 10.051], [6.793, 7.977, 9.022], [0.389, 10.054, 5.632], [3.007, 0.001, 5.925], [5.593, 1.922, 11.338], [3.948, 2.685, 5.916], [3.355, 3.814, 9.092], [1.074, 7.456, 8.36], [0.328, 6.162, 5.595], [9.141, 1.09, 8.922], [9.542, 6.713, 6.473], [0.582, 10.566, 12.311], [3.537, 4.511, 7.689], [2.751, 1.173, 13.085], [4.636, 2.954, 12.058], [0.326, 4.701, 10.283], [3.166, 1.264, 8.08], [1.465, 8.93, 7.72], [0.935, 2.55, 11.569], [3.693, 7.099, 10.373], [2.218, 7.992, 5.395], [4.544, 5.283, 14.928], [7.314, 0.803, 13.658], [8.254, 5.712, 6.36], [2.254, 0.709, 10.422], [6.946, 0.243, 7.296], [1.728, 1.117, 11.879], [9.401, 8.774, 23.914], [2.397, 2.277, 22.345], [7.646, 4.681, 24.34], [7.65, 0.867, 22.825], [9.395, 2.279, 22.342], [4.148, 0.867, 22.828], [9.534, 9.384, 17.123], [3.831, 3.586, 20.006], [2.397, 7.525, 22.328], [0.649, 9.919, 24.346], [9.567, 3.925, 15.851], [7.652, 9.923, 24.346], [9.399, 4.998, 22.526], [5.9, 8.776, 23.918], [5.898, 10.252, 22.536], [0.65, 6.113, 22.808], [0.88, 9.373, 16.6], [4.083, 6.426, 20.699], [4.146, 9.923, 24.351], [3.749, 6.733, 17.312], [9.404, 7.525, 22.326], [2.399, 3.53, 23.926], [5.898, 3.534, 23.922], [7.647, 2.237, 24.298], [2.591, 8.395, 16.734], [9.397, 3.532, 23.924], [9.4, 10.252, 22.53], [2.753, 8.581, 14.65], [5.342, 5.615, 16.795], [5.913, 0.364, 19.717], [4.15, 2.235, 24.302], [9.785, 1.138, 16.454], [5.536, 3.491, 18.921], [0.649, 0.866, 22.824], [9.193, 0.913, 19.731], [0.688, 6.369, 20.572], [0.649, 7.477, 24.284], [2.349, 2.17, 20.225], [0.649, 4.675, 24.342], [3.592, 1.741, 16.813], [4.13, 0.854, 20.594], [4.54, 1.832, 15.057], [5.899, 4.999, 22.52], [7.652, 7.483, 24.28], [5.894, 2.278, 22.341], [2.401, 4.996, 22.528], [7.527, 7.723, 14.619], [7.65, 6.116, 22.806], [6.77, 6.856, 16.248], [4.15, 4.68, 24.342], [7.652, 6.147, 20.682], [2.398, 8.774, 23.916], [10.01, 9.637, 19.189], [10.141, 5.958, 16.49], [0.644, 2.232, 24.299], [3.628, 10.176, 16.525], [8.981, 8.914, 15.252], [1.255, 6.802, 15.874], [5.901, 7.528, 22.328], [1.232, 3.789, 20.2], [0.684, 0.855, 20.678], [5.81, 8.909, 19.496], [5.671, 5.552, 18.866], [7.632, 0.349, 20.792], [4.152, 7.482, 24.28], [9.564, 2.577, 18.638], [5.927, 7.078, 20.218], [2.399, 10.25, 22.532], [2.088, 8.016, 18.807], [5.276, 1.486, 18.038], [4.149, 6.114, 22.807], [0.454, 2.705, 16.991], [6.677, 10.237, 14.699], [9.429, 7.368, 17.612], [7.644, 2.242, 14.334], [3.982, 9.258, 11.956], [2.637, 5.461, 19.165], [8.68, 4.383, 13.661], [9.244, 6.4, 14.621], [7.661, 1.989, 16.774], [0.677, 8.039, 13.933], [0.973, 8.614, 20.485], [2.0, 2.65, 15.712], [4.316, 10.037, 14.073], [7.103, 2.424, 19.482], [7.96, 0.184, 18.116], [6.811, 5.623, 13.706], [3.333, 3.436, 13.854], [4.059, 3.844, 17.417], [1.998, 1.84, 18.22], [6.657, 3.919, 17.104], [0.615, 4.768, 17.846], [9.74, 8.692, 11.645], [9.543, 4.66, 19.971]]}, "run_times": ["melt and quench of 2 cells with the learned potential PET-MAD, 64 runs (166 atoms): 2,621 to 6,286 s each on 4 vCPUs (AMD EPYC, Intel Xeon).", "r²SCAN relaxation, 128 runs (166 atoms): 142 to 2,035 s each on 16 vCPUs (AMD EPYC, Intel Xeon).", "HSE06 single point, 4 runs (166 atoms): 445 to 639 s each on 16 vCPUs (AMD EPYC)."]}